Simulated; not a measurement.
{"formula": "Sr2Pd3Bi2", "space_group": "C2/m", "property": "optical response and colour of a metal", "method": {"name": "r²SCAN+rVV10", "program": "dft", "known_error": "In our tests on 21 metals, its reflectance near 633 nm missed the measured one by 4 percentage points in the median, but by 19 to 28 in copper, TiN and AuAl₂, and in an earlier test by 38 in VN."}, "notes": ["The spectrum is that of independent particles, without local fields or spin–orbit coupling. The free electrons' damping isn't calculated, but taken as 0.1 eV. The transitions between bands are smeared by 0.1 eV, and their lifetimes, which would smooth peaks and dips, are left out.", "A reflectance is a flat surface's at normal incidence, and the colour is that of its mirror reflection in daylight. They and ε are means over polarisations. The film is free-standing and has that mean ε, and the sunlight is AM1.5G. The sphere is far smaller than the wavelength, and a value for a range is a mean over photon energy.", "The lowest plasmon is taken as the first energy at which ε₁ rises through zero with an ε₂ under 2, or under 5 if that zero is sharp. The strongest peak of energy loss can lie far higher. Over 8 eV ε₁ often grazes zero, so the plasmon can be many eV wide, and another zero could have counted. Its energy hasn't been tested against measurement."], "structure": {"cell": {"a": 11.549, "b": 4.516, "c": 7.183, "beta": 113.88}, "sites": [["Sr", "4i", 0.3663, 0, 0.2445], ["Pd", "2a", 0, 0, 0], ["Pd", "4i", 0.1023, 0, 0.4261], ["Bi", "4i", 0.3485, 0, 0.7557]], "relaxed_in": "r²SCAN+rVV10", "starting_structure": "a calculated one from the Alexandria database"}, "values": {"unscreened_plasma_energy_of_free_electrons_eV": 3.63, "least_unscreened_plasma_energy_over_polarisations_eV": 2.26, "polarisation_of_plasmon_and_onset": "in the direction in which the crystal conducts best", "lowest_plasmon_eV": 11.25, "interband_onset_eV": null, "reflectance_percent": {"450 nm": 43, "550 nm": 47, "633 nm": 49, "650 nm": 50}, "permittivity_at_633_nm": {"ε1": -0.58, "ε2": 14}, "interband_ε2": {"0.5 eV": 38, "0.75 eV": 29, "1 eV": 26, "1.25 eV": 20, "1.5 eV": 16, "2 eV": 13, "3 eV": 8.9, "5 eV": 5.7}, "plasmonic_quality_−ε1/ε2_at_633_nm": 0.04, "colour_CIELAB": {"L*": 74, "a*": -1, "b*": 4, "C*": 4}, "sunlight_absorbed_by_an_opaque_piece_percent": 48, "daylight_through_a_10_nm_film_percent": 34, "width_of_hyperbolic_range_eV": 0.0, "absorption_of_a_small_sphere_in_water_um2_per_um3": {"400 to 700 nm": 21, "700 to 1350 nm": 6.7}, "mean_interband_ε2_from_800_to_2500_nm": 25}, "ground_state": {"method": "r²SCAN+rVV10", "program": "dft", "energy_above_hull_meV_per_atom": 95, "magnetic_order": "none"}, "notes_on_the_results": {"notes": ["The free electrons' plasma energy is 3.63 eV (4.6 along b, 3.6 at 55° from c and 2.3 at 31° from a). The plasmon is given for light polarised in the direction in which the crystal conducts best. That polarisation's ε₁ first rises through zero at 2.92 eV, but with an ε₂ of 9.0 that is too damped to count as a plasmon. The lowest zero that is sharp, or has little loss, is the plasmon at 11.25 eV.", "For light polarised in the direction in which the crystal conducts best, the ε₂ of the transitions between bands is already over 1 at 0.3 eV, the lowest energy that is looked at, so no onset is given. A clear window, in which it stays under 1 just above the plasmon, is looked for only where the plasmon lies under 5 eV.", "At 633 nm, by axis, ε is −3.7 + 15i at 51° from c, −2.6 + 13i along b and 4.5 + 13i at 27° from a. Depending on the polarisation, the reflectance runs from 42 to 54%, a contrast of 12 points.", "The absorption of a small sphere of it in water has no strong, clear peak between 0.5 and 5 eV, but rises to 71 μm² per μm³ by 5 eV. The sphere's plasmon needs ε₁ near −3.5 and a small ε₂.", "From 0.58 eV to 5.04 eV, ε₁ is negative for one polarisation and positive for another, and that is the widest of several such stretches. But to count as hyperbolic it has to be larger in size than ε₂ in both, and no such range is 0.05 eV wide. Within that stretch it comes nearest at 1.23 eV, where ε is −11 + 21i along b and 7.8 + 14i at 28° from c."]}, "run_times": {"this_property": ["r²SCAN+rVV10 single point with independent-particle optics (7 atoms, 392 k-points, 196-point k-mesh for the optics, 126 bands, k·p interpolation between the k-points): 33 s on 16 vCPUs (AMD EPYC)."]}}